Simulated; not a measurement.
{"formula": "BaNiS2", "space_group": "P4/nmm", "property": "phonon-limited electrical resistivity", "method": {"name": "An attempt at harmonic phonons and their coupling to each spin's electrons by linear response in PBEsol, without spin–orbit coupling", "program": "dft", "known_error": "It leaves out magnons and disorder of the spins, and in our tests it gave 0.24 to 0.79 times the measured resistivities of seven magnets that are ordered at 300 K, and Fe's current a polarisation of 21%, against 77% measured in a film (arXiv:2412.20531)."}, "notes": ["It's in PBEsol since we don't run r²SCAN's linear response on magnets.", "The remaining notes are on the crystal's structure and ground state.", "Without a U, r²SCAN can turn an insulating sulfide or selenide with moments into a metal, as r²SCAN did GaV₄S₈ in our tests, though most such metals had no gap in HSE06 either.", "r²SCAN can give a metal moments that are too large, or that the real one lacks, and can choose the wrong order."], "caution": "The crystal's structure or ground state is in some doubt; see the notes after the results.", "values": {"resistivity_300K_microohm_cm": null}, "structure": {"origin_choice": 2, "cell": {"a": 4.489, "c": 8.887}, "sites": [["Ba", "2c", 0.25, 0.25, 0.3044], ["Ni", "2c", 0.25, 0.25, 0.9168], ["S", "2a", 0.75, 0.25, 0], ["S", "2c", 0.25, 0.25, 0.6579]], "relaxed_in": "r²SCAN", "starting_structure": "a measured one from the Crystallography Open Database"}, "measured": ["The measured resistivity is about 200 μΩ cm, in the basal plane, at 300 K, by a four-probe technique, on single crystals (Santos-Cottin et al., arXiv:1510.03458, 2015).", "A measured resistivity includes scattering by defects, and in a magnet by spins."], "ground_state": {"method": "r²SCAN", "program": "dft", "energy_above_hull_meV_per_atom": 22, "magnetic_order": "antiferromagnetic"}, "notes_on_the_results": {"notes": ["No value is given. PBEsol loses its moments, so the response would be of another state than the ground state's. Either state may be the real one.", "The remaining notes are on the crystal's structure and ground state.", "In its magnetic order, a distortion strains the crystal by up to 0.3%, which is averaged out in the structure that is given."]}, "run_times": {"this_property": ["PBEsol single point (16 atoms, 36 k-points, spin-polarised): 14 s on 4 vCPUs (AMD EPYC).", "PBEsol single point (16 atoms, 280 k-points, spin-polarised): 16 s on 16 vCPUs (AMD EPYC).", "PBEsol relaxation, 2 runs (16 atoms): 11 s (120 k-points, 7 steps) and 18 s (280 k-points, 4 steps) on 16 vCPUs (AMD EPYC).", "Together these used 13 vCPU-minutes."]}}